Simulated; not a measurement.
{"formula": "Fe3GaAl", "space_group": "R-3m", "property": "plasma frequency and Fermi velocity", "method": {"name": "r²SCAN", "program": "The DFT code and BoltzTraP2 26.3.1", "known_error": "In our tests on 28 metals, its plasma frequencies missed the measured ones by 13% in the median and were mostly too high, most of all in the magnets Fe and FeSn, at 1.7 and 2.6 times the measured."}, "notes": ["BoltzTraP2 interpolated the bands from 1175 irreducible k-points. The sums over the Fermi surface are at 300 K, without spin–orbit coupling. The plasma frequency is Drude's, unscreened. All electrons are taken to have one mean free path λ, which isn't calculated. Correlations that make electrons heavier are left out.", "These are the figures of the magnetic order that is given, and can change much with that order.", "The remaining notes are on the crystal's structure and ground state.", "r²SCAN puts the magnetic metals Cr, Fe and Co too low in energy beside many of their compounds, so one that has been made can seem unstable, most of all where that element is among its competing phases.", "r²SCAN can give a metal moments that are too large, or that the real one lacks, and can choose the wrong order."], "values": {"plasma_frequency_eV": 3.87, "rms_fermi_velocity_1e5_m_per_s": 4.06, "resistivity_times_mean_free_path_1e-16_ohm_m2": 16.0, "lowest_plasma_frequency_eV": 3.33, "highest_plasma_frequency_eV": 4.78, "resistivity_times_mean_free_path_along_best_axis_1e-16_ohm_m2": 11.2, "resistivity_times_mean_free_path_along_worst_axis_1e-16_ohm_m2": 20.3, "spin_polarisation_of_current_percent": 59}, "structure": {"cell": {"a": 5.008, "c": 18.861}, "sites": [["Fe", "18h", 0.1658, 0.8342, 0.4439], ["Ga", "6c", 0, 0, 0.3321], ["Al", "6c", 0, 0, 0.1031]], "relaxed_in": "r²SCAN", "starting_structure": "a calculated one from the Alexandria database"}, "ground_state": {"method": "r²SCAN", "program": "dft", "energy_above_hull_meV_per_atom": 110, "magnetic_order": "ferromagnetic"}, "notes_on_the_results": {"notes": ["The plasma frequency is 3.33 eV in the ab plane and 4.78 along c, with a root mean square of 3.87.", "The resistivity times λ is 20.3 × 10⁻¹⁶ Ω m² in the ab plane and 11.2 along c, with a harmonic mean of 16.0.", "The mean plasma frequency is 3.45 eV for the majority spin and 1.76 eV for the minority spin, which add in squares. In these sums the two spins have 0.18 and 0.30 states per eV and atom, with root-mean-square velocities of 5.95 and 2.33 × 10⁵ m/s. With one relaxation time, the current's spin polarisation is 59%, in favour of the majority spin."]}, "run_times": {"this_property": ["r²SCAN single point with band energies, 9 runs (10 atoms, 800 k-points, spin-polarised): from 14 s (bands at 72 k-points) to 37 s (bands at 392 k-points) on 16 vCPUs, summing to 3.7 min.", "BoltzTraP2, band interpolation and Boltzmann transport, 4 runs (10 atoms): from 13 s (12 bands, 72 irreducible k-points) to 23 s (15 bands, 1,175 irreducible k-points) on 4 vCPUs (AMD EPYC), summing to 66 s.", "Together these used 63 vCPU-minutes."]}}